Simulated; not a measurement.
{"formula": "Mg3Ru2RhSn3", "space_group": "P-62m", "property": "orbital make-up of the electronic states", "method": {"name": "r²SCAN, with Löwdin's projections of the states", "program": "our DFT code", "known_error": "In our tests on 61 crystals, our DFT code and VASP agreed within 0.05 eV on a centre and 1 point on a share nine times in ten, but another choice of orbitals often changes a share by 10 to 60% of itself, and typically moves a centre by 0.1 eV, or by 0.3 for an early metal's d and 0.7 for a metal's p."}, "notes": ["Our DFT code projects the states on free atoms' orbitals, made orthogonal by Löwdin's method, and our own script averages over energy, so counts and shares are approximate.", "A shell's centre is the mean energy of the middle 80% of its filled states, over all its element's atoms, and its marks are the means around their 10% and 90% points. Its count includes its share of the bonds, so a formally empty shell has one too.", "Energies are from the Fermi level, and states are counted down to −12 eV, or −17 for Sn 5s and Sn 5p. A shell may have gaps between its marks, so its centre is a mean and needn't be a level. Weight in a distant band can pull a mark far out, and the centre too.", "Densities of states are of both spins, and are converged to about 5%, except beside narrow peaks and in dips. Those at the Fermi level are averaged over about 0.1 eV, so beside a steep edge they take in its tail.", "The rest of the states lies in shells that aren't named, such as most elements' outer s, or in no orbital, as between the atoms. Most metals' empty p shells aren't projected on, so their neighbours' counts and shares take in part of that weight.", "These states are calculated without spin–orbit coupling, which would split Sn 5p."], "structure": {"cell": {"a": 7.465, "c": 3.258}, "sites": [["Mg", "3f", 0.2728, 0, 0], ["Ru", "2c", "1/3", "2/3", 0], ["Rh", "1b", 0, 0, 0.5], ["Sn", "3g", 0.6202, 0, 0.5]], "relaxed_in": "r²SCAN", "starting_structure": "a calculated one from the Alexandria database"}, "values": {"filled_shells": {"Ru 4d": {"electrons_per_atom": 7.8, "centre_eV": -1.84, "lower_mark_eV": -4.0, "upper_mark_eV": -0.6}, "Rh 4d": {"electrons_per_atom": 8.8, "centre_eV": -2.31, "lower_mark_eV": -3.7, "upper_mark_eV": -1.3}, "Sn 5s": {"electrons_per_atom": 1.5, "centre_eV": -7.88, "lower_mark_eV": -9.7, "upper_mark_eV": -3.3}, "Sn 5p": {"electrons_per_atom": 3.0, "centre_eV": -3.44, "lower_mark_eV": -6.3, "upper_mark_eV": -0.8}}, "states_at_the_fermi_level_per_eV_per_atom": 0.48, "mean_states_per_eV_per_atom_in_ranges_from_the_fermi_level": {"−1.5 to 0 eV": 0.78, "−0.3 to 0 eV": 0.58, "0 to 0.3 eV": 0.44, "0 to 1.5 eV": 0.35}, "shares_at_the_fermi_level_percent": {"Ru 4d": 40, "Sn 5p": 30, "Rh 4d": 10, "Sn 5s": 5, "the rest": 15}, "states_at_the_fermi_level_per_eV_per_atom_of_its_element": {"Ru 4d": 0.85, "Rh 4d": 0.43, "Sn 5s": 0.066, "Sn 5p": 0.43}}, "ground_state": {"method": "r²SCAN", "program": "our DFT code", "energy_above_hull_meV_per_atom": 105, "magnetic_order": "none"}, "notes_on_the_results": {"notes": ["Within 1.5 eV of the Fermi level the density of states, per eV and atom and averaged over about 0.1 eV, is highest (1.19) at the lower end of that range. Within 1.5 eV of the Fermi level it is lowest (0.20) at +0.90 eV."]}, "run_times": {"this_property": ["Our DFT code, r²SCAN single point with density of states (9 atoms, 396 k-points, 2,000-point k-mesh for the density of states): 77 s on 4 vCPUs (AMD EPYC)."]}}